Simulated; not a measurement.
{"formula": "MgPt8In2", "space_group": "Immm", "property": "relaxed structure and formation energy", "method": {"name": "r²SCAN", "program": "our DFT code", "known_error": "On alloys and other crystals with few anions or none in our tests, it missed measured formation enthalpies by 0.05 eV per atom and volumes by 1.5% on average. Its competing phases and elements may have used any of our builds. Put on one zero, their energies agreed within 0.13 meV per atom in nine of ten, but about one magnetic run in fifty ended in another state."}, "notes": ["A learned potential took the relaxation's first steps, and DFT finished it. No distortion of lower symmetry was looked for, except any that an order of spins or orbitals brings, so the crystal may be unstable against one.", "The values with spin–orbit coupling rest on a further run, with no atom moved. All the others leave it out. In our tests on six compounds, our DFT code and VASP differed by 0.01 eV per atom on average in the coupling's effect on the formation energy.", "The hull is built from a list of measured and predicted phases of these elements, in the same method. Most of those were relaxed by a learned potential and then loosely by DFT, which in a few left the potential's cell as it was.", "In our tests the cohesive energies of 22 transition metals missed by 0.4 eV per atom on average, and a compound carries its elements' errors in proportion.", "The states at the Fermi level are averaged over about 0.1 eV.", "A label such as Pt1 counts that element's sites, in the structure's order.", "The formation energy is relative to hcp Mg, fcc Pt and tetragonal In.", "Our list of phases has no other structure of this formula, so none was compared."], "values": {"formation_energy_eV_per_atom": -0.457, "energy_above_hull_meV_per_atom": 69, "cohesive_energy_eV_per_atom": 5.18, "band_gap_eV": 0.0, "states_at_fermi_level_per_eV_per_atom": 0.73, "unenhanced_sommerfeld_coefficient_mJ_per_K2_per_mol_of_atoms": 1.72, "density_g_per_cm3": 16.31, "volume_Å3_per_atom": 16.79, "magnetic_order": "none", "formation_energy_with_spin_orbit_eV_per_atom": -0.427, "band_gap_with_spin_orbit_eV": 0.0, "states_at_fermi_level_with_spin_orbit_per_eV_per_atom": 0.68, "dimensions_of_bonding": 3, "is_polar": false, "nearest_neighbours_Å": {"Mg–Pt": 2.73, "Pt–In": 2.73, "Pt–Pt": 2.77}, "neighbours": {"Mg": "12 Pt (4 at 2.73 and 8 at 2.80 Å) [cuboctahedron]", "Pt1": "2 Mg at 2.73 Å, 2 In at 2.73 Å and 6 Pt (4 at 2.77 and 2 at 2.78 Å)", "Pt2": "8 Pt (6 at 2.78 and 2 at 2.80 Å), 2 Mg at 2.80 Å and 2 In at 2.91 Å [cuboctahedron]", "Pt3": "7 Pt (2 at 2.77, 4 at 2.78 and 1 at 2.80 Å), 1 Mg at 2.80 Å and 3 In (2 at 2.81 and 1 at 2.98 Å)", "In": "10 Pt at 2.73 to 2.98 Å and 1 In at 3.50 Å"}, "shortest_distances_of_other_pairs_Å": {"Mg–Mg": 3.88}, "lowest_mixture_of_other_formulas": [{"formula": "Pt3In", "space_group": "Pm-3m", "share_of_atoms": 0.485, "formation_energy_eV_per_atom": -0.433, "structure_is_from": "the Materials Project"}, {"formula": "MgPt3", "space_group": "Pm-3m", "share_of_atoms": 0.364, "formation_energy_eV_per_atom": -0.625, "structure_is_from": "the Materials Project"}, {"formula": "Pt3In2", "space_group": "P6_3/mmc", "share_of_atoms": 0.151, "formation_energy_eV_per_atom": -0.583, "structure_is_from": "the Materials Project"}], "energy_above_that_mixture_meV_per_atom": 69}, "structure": {"cell": {"a": 3.884, "b": 8.014, "c": 11.869}, "sites": [["Mg", "2a", 0, 0, 0], ["Pt", "4h", 0, 0.2615, 0.5], ["Pt", "4j", 0.5, 0, 0.1704], ["Pt", "8l", 0, 0.2487, 0.1661], ["In", "4i", 0, 0, 0.3524]], "relaxed_in": "r²SCAN", "before_relaxation": {"source": "a calculated one from the Alexandria database", "space_group": "Immm", "cell": {"a": 3.915, "b": 8.078, "c": 11.973}, "sites": [["Mg", "2a", 0, 0, 0], ["Pt", "4h", 0, 0.2625, 0.5], ["Pt", "4j", 0.5, 0, 0.1704], ["Pt", "8l", 0, 0.2484, 0.166], ["In", "4i", 0, 0, 0.3528]]}}, "notes_on_the_results": {"notes": ["No lower state came from starting with parallel or opposed spins."]}, "run_times": {"relaxation_and_ground_state": ["The learned potential PET-MAD, first guess at the structure, which DFT may not use (11 atoms): 15 s on 4 vCPUs (AMD EPYC).", "Our DFT code, r²SCAN single point, 7 runs (11 atoms): from 17 s (48 k-points, spin-polarised) to 43 s (189 k-points, spin-polarised, light settings) on 4 vCPUs (Intel Xeon), summing to 3.4 min.", "Our DFT code, r²SCAN single point, 5 runs: from 14 s to 26 s (both of those: 22 atoms, 144 k-points, spin-polarised, light settings) on 16 vCPUs, summing to 93 s.", "Our DFT code, r²SCAN relaxation, 2 runs (11 atoms): 9 s (540 k-points, 4 steps) and 17 s (288 k-points, 7 steps) on 16 vCPUs.", "Our DFT code, r²SCAN single point with band energies (11 atoms, 288 k-points, bands at 192 k-points): 10 s on 16 vCPUs (AMD EPYC).", "Our DFT code, r²SCAN single point with density of states (11 atoms, 128 k-points, 1,024-point k-mesh for the density of states): 8 s on 16 vCPUs (AMD EPYC).", "Our DFT code, r²SCAN+SOC single point with density of states (11 atoms, 128 k-points, 1,024-point k-mesh for the density of states): 58 s on 16 vCPUs (Intel Xeon).", "Together these used 67 vCPU-minutes."]}}